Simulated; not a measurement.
{"fragment": "Al(MeCp)Cl", "formula": "AlC6H7Cl", "abbreviations": {"MeCp": "methylcyclopentadienyl, C6H7"}, "face": "D0₂₃-ZrAl₃(110)", "about": "Part of a network of reactions for the thermal atomic layer deposition of ZrAl3 on itself. The slab was cut from the crystal at rev-vdW-DF2's lattice (a = 4.007, c = 17.296 Å), and is 8.6 Å thick, with its lowest 57% of atoms held and Al outermost. In rev-vdW-DF2 it had the lowest surface energy of 26 endings of 5 low-index faces that aren't polar, each in its smallest cell, at chemical potentials midway between those of the film's equilibria with its two neighbouring solids. In rev-vdW-DF2's tests of this slab with Cl, CO and an adatom, a finer k-mesh than the energies' moved an energy of adsorption by up to 0.03 eV (1.9%), a wider cell (where the site was the same) by 0.01 eV (0.7%), and more held layers by 0.05 eV (3.6%), where the percentages are of those energies' mean size. The film is taken to be this form of the crystal, though it may grow in another, or be amorphous.", "method": "Plane-wave PAW DFT. rev-vdW-DF2 made the structures and vibrations, from starts that learned potentials proposed, and r²SCAN+rVV10, optB88-vdW and RPBE are single points on those structures. optB88-vdW is close kin to rev-vdW-DF2, so their agreement shows little, and RPBE has no dispersion, so it binds large fragments too weakly. A star marks what is adsorbed. Each fragment is alone in its cell on a clean face, where a film that grows is crowded and rough. Energies are electronic, with no zero-point energy unless they say so. The slab is Al66Zr18, with its lowest 48 atoms held, in a cell of 1.47 nm² by 25 Å, with a dipole correction. Its k-mesh is 2×2 shifted for structures and 3×3 shifted for energies, which are extrapolated from a Gaussian smearing of 0.2 eV. Each energy had a search for lower electronic states. rev-vdW-DF2's also tested for a magnet, and the other methods have spin only where it found one. Free molecules and solids were relaxed in rev-vdW-DF2 too, in cells and meshes of their own, and each method has one cutoff for them and the slab. Atoms count as bonded within 1.22 times the sum of their covalent radii plus 0.1 Å, and hollows of different stacking aren't told apart. Wavenumbers are with the slab held still, so by the reduced mass the stretch of a bond to one of its atoms is too low, by up to about half where that atom is much the lighter.", "search": "The learned potential PET-MAD relaxed 112 starts, which were made by docking it at random sites. It then tried 96 changes to the lowest. Another learned potential relaxed 144 more starts. DFT relaxed 5 of the proposed structures.", "known_errors": ["Against 9 binding energies of H, O and small molecules on Ru, Rh and Ir, derived from measurements, the mean absolute error was 0.33 eV (29% of the mean size) in rev-vdW-DF2, 0.49 (43%) in r²SCAN+rVV10, 0.33 (29%) in optB88-vdW and 0.29 (25%) in RPBE. In rev-vdW-DF2, all of them were too strong. RPBE's error is mostly that of NH₃ and two alkanes, which it binds too weakly or not at all. In rev-vdW-DF2, 7 differences between them of over 0.2 eV (0.61 on average) were 25% off, and 100% had the right sign. So rev-vdW-DF2 missed our pass mark (0.2 eV and 25%, with differences under 50% off and 85% right in sign). Trends between faces are barely tested. No measured case had a halogen, a precursor or a large ligand, or was on Mo or a compound.", "In all 26 whole reactions that were checked against tabulated enthalpies (of metal halides, carbonyls and RuO₄), all four methods put the way from the gaseous precursor to the film too far uphill, by a mean 1.6 to 1.9 eV a molecule (47% to 57% of the mean size). Their spread doesn't show this error, and how it's shared among the steps is unknown.", "A random 75 early fragments were searched again, about three times as hard and from another seed. In rev-vdW-DF2 that found a state over 0.1 eV lower (3% of a mean formation energy) in 6 of them, by at most 0.8 eV. The larger ones among them had had about 50 to 65 starts on PET-MAD, where later ones have 112."], "first_starts_that_became_something_else_on_PET-MAD": {"Al(MeCp)* + Cl*": 24}, "formation_energy_eV": {"reaction": "Al(solid) + 6 CH4(g) + HCl(g) → Al(MeCp)Cl* + 9 H2(g)", "rev-vdW-DF2": 3.53, "r²SCAN+rVV10": 4.29, "optB88-vdW": 3.38, "RPBE": 5.47, "range": "2.09 eV, 50% of their mean size (0.91 eV without RPBE)", "signs": "agree"}, "in_rev-vdW-DF2": {"bonded": "Al to 4 Al and 1 Zr; Cl to 1 Al", "bonds_to_the_slab_Å": {"Al1–Zr(s)": [2.71], "Al1–Al(s)": [2.83, 2.97, 3.0, 3.13], "Cl15–Al(s)": [2.41]}, "own_bonds_Å": {"C2–C6": 1.49, "C6–C7": 1.41, "C7–C9": 1.43, "Al1–C11": 2.44, "C9–C11": 1.4, "Al1–C13": 2.1, "C6–C13": 1.44, "C11–C13": 1.46, "Al1–Cl15": 2.39}, "bader_charge_e": -0.74, "bader_charges_e": {"Al1": 0.86, "C2": 0.02, "C6": -0.06, "C7": -0.2, "C9": -0.09, "C11": -0.18, "C13": -0.47, "Cl15": -0.88}, "work_function_eV": {"clean": 4.21, "with_it": 3.92}, "d_band_centre_of_the_bonded_atoms_when_clean_eV": 1.24, "largest_move_of_a_slab_atom_Å": 0.1, "wavenumbers_cm-1": "44 56 66 76 103 124 129 134 155 169 202 268 289 331 420 582 614 619 738 765 808 827 866 921 953 991 1007 1029 1070 1186 1217 1323 1358 1364 1402 1418 1435 1476 2918 2968 3000 3086 3100 3114 3129", "poses_and_their_eV_above_it_on_the_structures_mesh": [["Al to 4 Al and 1 Zr; Cl to 1 Al", 0.0], ["Al to 4 Al and 1 Zr; C to 1 Al; Cl to 1 Al", 0.03], ["Al to 4 Al and 1 Zr; C to 1 Al; Cl to 1 Al", 0.05], ["Al to 3 Al and 1 Zr; C to 1 Al (×2); Cl to 1 Al", 0.55]], "structure_Å": "Al1 0.00 0.00 1.26; C2 1.42 3.11 2.88; H3 1.35 4.16 2.57; H4 2.21 2.63 2.29; H5 1.74 3.09 3.93; C6 0.11 2.41 2.72; C7 -1.12 2.96 2.30; H8 -1.27 4.01 2.05; C9 -2.15 1.99 2.45; H10 -3.21 2.15 2.24; C11 -1.58 0.81 2.94; H12 -2.10 -0.10 3.23; C13 -0.14 1.04 3.08; H14 0.51 0.46 3.74; Cl15 0.20 -2.11 2.36; Zr(s) 0.17 0.09 -1.44; Al(s) 2.70 -0.37 0.02; Al(s) 0.72 -2.45 0.04; Al(s) -2.46 0.62 -0.28; Al(s) -0.41 2.72 -0.22"}, "run_times": ["a search for a fragment's poses with the learned potential PET-MAD (99 atoms): 1,279 s on 16 vCPUs (Intel Xeon).", "relaxations with a learned potential, and not DFT (99 atoms): 36 s on one shared H100.", "rev-vdW-DF2 relaxation of a slab, 6 runs (84 to 99 atoms): 34 to 279 s each on 16 vCPUs (AMD EPYC, Intel Xeon).", "rev-vdW-DF2 single point on a slab, with a search for lower electronic states, 4 runs (84 to 99 atoms): 63 to 272 s each on 16 vCPUs (AMD EPYC, Intel Xeon).", "r²SCAN+rVV10 single point on a slab, with a search for lower electronic states, 2 runs (84 to 99 atoms): 99 to 340 s each on 16 vCPUs (AMD EPYC, Intel Xeon).", "optB88-vdW single point on a slab, with a search for lower electronic states, 2 runs (84 to 99 atoms): 37 to 56 s each on 16 vCPUs (AMD EPYC).", "RPBE single point on a slab, with a search for lower electronic states, 2 runs (84 to 99 atoms): 31 to 49 s each on 16 vCPUs (AMD EPYC, Intel Xeon).", "rev-vdW-DF2 force constants of an adsorbate by finite differences in the DFT code, 3 runs (99 atoms): 470 to 545 s each on 16 vCPUs (Intel Xeon)."]}